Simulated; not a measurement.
{"material": "amorphous SiO₂/largely crystalline HfO₂ with an oxide layer of Pb", "family": "dipole layers between amorphous silica and largely crystalline hafnia", "design": {"dopant": "Pb", "codopant": null, "share": 50}, "added_cations_1e14_per_cm2": {"Pb": 7.26}, "method": "Learned potentials made this structure. NEP89 quenched the two films, and PET-MAD relaxed them, and then, with every mass set to 25 u, melted the middle of the stack at 5000 K, held it at 3200 K for 4.5 ps, cooled it to 1400 K in 9 ps and then to 100 K, and relaxed it. r²SCAN at 500 eV (PAW, Γ point, dipole correction) then relaxed it for up to 12 steps, towards 0.12 eV/Å. Atoms tagged 0 stayed where the potentials put them, and those tagged 2 moved as one body. The undoped stacks' and crystalline oxides' values were calculated beforehand in the DFT code, with the same PAW files. A threshold shift is the vacuum step of a blank, which is the same stack with a layer of HfO₂, less this stack's.", "check_against_measurements": "This method missed its check: for six elements, differences between mean shifts were 0.32 V off, where 0.25 was allowed and predicting no change gives 0.44. That supports a large change's direction, and not its size. The other quantities are unchecked. No measured shift was compared for Pb.", "limits": "There is no silicon channel, gate metal or fixed charge, and the layer was put at the interface by hand. The potentials have no explicit long-range electrostatics. PET-MAD's energies favour large dipoles more than r²SCAN's do, so it probably exaggerates differences between layers. The slab's free faces can set its gap. The melt's height is fixed by an assumed volume for each oxide, which the added thickness mostly repeats.", "note": "This is one small glass. Its step scatters from glass to glass by 0.6 to 1.2 V, depending on the layer, so only the mean of many is a prediction. A state's shares are as the DFT code divides it among the atoms, and another division would give other shares.", "zero_of_the_shifts": "The blank only adds HfO₂ to HfO₂, which should shift nothing, yet its vacuum step lies 0.26 ± 0.05 V from that of the stack with no layer, for an unknown cause. So the zero of these shifts is unsure by about that much, and those from the blank were mostly more negative than the measured ones.", "threshold_shift_of_all_cells_V": {"mean": -0.876, "standard_error": 0.071, "cells": 128, "mean_from_the_stack_with_no_layer": -0.611}, "r2SCAN": {"vacuum_step_hafnia_less_silica_eV": -0.616, "slab_gap_eV": 3.213, "highest_filled_state_shares": {"O": 0.96, "Si": 0.0, "Hf": 0.04, "Pb": 0.0}, "lowest_empty_state_shares": {"O": 0.39, "Si": 0.03, "Hf": 0.01, "Pb": 0.58}, "threshold_shift_V": -0.382, "largest_force_left_eV_per_angstrom": 0.108, "dopants": {"Pb": {"effective_coordination_number": 3.41, "oxygen_bond_angstrom": 2.344, "share_of_its_oxygens_on_Si": 0.67, "share_of_its_oxygens_on_Hf": 0.58}}, "Si_O_Si_bridges": 39, "oxygens_on_one_Si": 18, "O_O_bonds": 0}, "structure_from_the_learned_potentials": {"cell_angstrom": [10.5, 10.5, 30.0], "elements": "O O Si Si Si Si O Si O O O Si O O O O O O O O Si Si Si Si O O O O O O O Si O O O O O O Si O Si O O O Si Si Si Si O O Si Si Si O O O Si O O O O O O Si Si Si O O O O O O Hf O O O Hf O Hf O O Hf Hf O Hf O O O O Hf O Hf Hf O O O O O O O O O O O O O O O O Hf O O Hf Hf O Hf O O O O Hf Hf Hf O Hf Hf Hf Hf O O O O O O Hf O O O O Hf Hf O O Hf O O O O Pb Pb Pb Pb O O Pb O Pb Pb Pb O", "tags": "0100001111100111010100100100001000100110110110111110111110110001001100001121112222212221222111221122212121111112122221121212122112112221121121211111111111111111", "positions_angstrom": [[1.488, 1.186, 7.041], [3.77, 1.65, 9.848], [5.208, 3.607, 6.385], [2.001, 6.512, 8.606], [0.108, 1.765, 7.735], [2.524, 10.424, 6.815], [8.826, 2.573, 11.002], [7.405, 9.414, 12.588], [2.981, 3.188, 12.001], [5.389, 2.436, 11.854], [8.575, 10.185, 13.344], [10.142, 4.735, 8.035], [2.964, 9.984, 8.334], [8.906, 7.721, 10.346], [4.562, 9.672, 10.46], [8.494, 8.777, 16.465], [0.076, 7.246, 5.241], [10.158, 6.808, 12.477], [6.92, 10.474, 6.254], [5.899, 9.972, 12.954], [5.449, 0.636, 6.587], [6.545, 5.991, 6.527], [10.442, 3.88, 15.393], [3.738, 6.014, 6.25], [5.057, 3.62, 8.001], [6.815, 3.928, 9.905], [7.717, 6.801, 5.771], [5.443, 2.107, 5.908], [2.614, 6.814, 5.417], [1.752, 9.341, 5.883], [2.27, 7.091, 10.065], [5.653, 4.68, 9.065], [9.348, 0.839, 7.226], [1.266, 7.563, 7.61], [3.405, 0.29, 12.549], [9.539, 5.99, 7.215], [3.376, 6.123, 7.835], [1.11, 3.671, 16.496], [8.277, 4.05, 10.495], [9.103, 8.836, 6.356], [4.515, 9.687, 12.106], [0.25, 1.886, 9.326], [10.342, 3.314, 7.255], [7.287, 9.668, 10.973], [9.426, 1.358, 18.17], [9.23, 7.217, 6.171], [4.171, 2.871, 10.882], [9.891, 7.938, 16.4], [4.435, 4.429, 10.184], [9.234, 4.5, 9.313], [9.965, 1.384, 10.651], [4.172, 0.146, 9.212], [0.45, 6.714, 13.905], [8.939, 3.945, 15.993], [8.291, 5.301, 11.563], [1.994, 7.03, 13.574], [8.708, 6.887, 11.759], [7.96, 9.428, 8.451], [0.479, 1.399, 11.891], [4.046, 8.256, 12.719], [6.523, 4.466, 5.959], [3.907, 4.44, 5.822], [3.986, 0.092, 6.068], [8.449, 9.254, 9.966], [1.427, 7.761, 5.993], [8.323, 10.082, 7.024], [10.467, 2.687, 14.262], [0.292, 5.215, 14.483], [5.176, 6.732, 6.06], [1.083, 5.178, 8.646], [6.45, 5.825, 8.177], [5.37, 0.556, 8.207], [7.328, 10.154, 20.265], [9.065, 0.237, 21.146], [7.374, 4.384, 22.936], [6.259, 8.467, 20.633], [3.499, 8.101, 14.864], [6.691, 6.175, 16.192], [7.375, 8.165, 24.315], [0.379, 6.919, 22.734], [3.874, 4.39, 22.946], [5.625, 5.501, 23.22], [3.873, 8.168, 24.321], [2.084, 0.225, 21.114], [5.625, 0.257, 23.228], [0.375, 4.389, 22.946], [9.124, 1.62, 24.708], [5.637, 0.415, 20.946], [2.124, 1.624, 24.715], [3.874, 2.92, 24.339], [5.625, 1.622, 24.706], [4.527, 9.27, 19.412], [6.696, 8.082, 16.881], [6.192, 9.489, 18.373], [2.125, 9.317, 24.752], [2.124, 4.069, 24.759], [10.343, 7.894, 14.816], [7.912, 1.126, 18.851], [9.121, 4.065, 24.757], [0.377, 9.643, 22.936], [3.867, 1.671, 22.752], [2.842, 6.846, 16.219], [2.123, 6.874, 24.699], [7.637, 7.75, 12.648], [7.373, 1.667, 22.75], [2.379, 9.693, 14.914], [9.928, 2.856, 18.674], [7.4, 6.884, 18.562], [9.59, 6.422, 16.824], [3.9, 5.362, 20.272], [3.245, 8.995, 17.875], [3.862, 6.919, 22.735], [0.267, 6.674, 20.616], [0.376, 8.167, 24.32], [5.627, 9.312, 24.747], [2.125, 0.262, 23.233], [7.375, 9.639, 22.929], [3.002, 5.098, 18.462], [4.654, 3.368, 20.036], [3.873, 9.644, 22.936], [2.308, 7.181, 18.058], [0.374, 2.92, 24.34], [3.469, 1.78, 20.577], [9.126, 6.87, 24.687], [0.33, 9.839, 20.533], [9.124, 5.5, 23.219], [2.124, 5.507, 23.224], [7.381, 6.841, 20.547], [5.786, 5.663, 21.052], [5.628, 4.066, 24.758], [5.26, 8.564, 15.618], [0.681, 8.46, 17.241], [5.623, 6.872, 24.686], [0.376, 1.672, 22.753], [7.374, 2.918, 24.336], [3.963, 7.242, 19.467], [1.366, 8.213, 19.954], [9.123, 9.31, 24.745], [9.045, 5.553, 21.036], [8.026, 5.288, 17.238], [9.126, 0.256, 23.229], [9.26, 8.181, 20.509], [7.373, 6.913, 22.732], [1.237, 3.97, 18.452], [0.568, 5.814, 18.841], [10.472, 0.279, 18.859], [3.926, 0.708, 19.022], [9.611, 10.347, 10.293], [0.75, 3.604, 12.268], [4.244, 2.04, 13.648], [3.35, 6.26, 11.749], [1.816, 0.045, 16.994], [1.995, 2.812, 19.844], [2.074, 5.595, 21.114], [1.22, 9.847, 12.881], [7.285, 4.043, 18.685], [5.675, 2.629, 18.154], [8.419, 1.538, 14.728], [8.401, 3.198, 20.532], [9.528, 1.1, 16.598]]}, "structure_after_r2SCAN": {"cell_angstrom": [10.5, 10.5, 30.0], "elements": "O O Si Si Si Si O Si O O O Si O O O O O O O O Si Si Si Si O O O O O O O Si O O O O O O Si O Si O O O Si Si Si Si O O Si Si Si O O O Si O O O O O O Si Si Si O O O O O O Hf O O O Hf O Hf O O Hf Hf O Hf O O O O Hf O Hf Hf O O O O O O O O O O O O O O O O Hf O O Hf Hf O Hf O O O O Hf Hf Hf O Hf Hf Hf Hf O O O O O O Hf O O O O Hf Hf O O Hf O O O O Pb Pb Pb Pb O O Pb O Pb Pb Pb O", "tags": "0100001111100111010100100100001000100110110110111110111110110001001100001121112222212221222111221122212121111112122221121212122112112221121121211111111111111111", "positions_angstrom": [[1.488, 1.186, 7.041], [3.758, 1.669, 9.816], [5.208, 3.607, 6.385], [2.001, 6.512, 8.606], [0.108, 1.765, 7.735], [2.524, 10.424, 6.815], [8.819, 2.613, 11.013], [7.267, 9.413, 12.565], [2.9, 3.243, 11.926], [5.328, 2.473, 11.829], [8.411, 10.21, 13.332], [10.142, 4.735, 8.035], [2.964, 9.984, 8.334], [8.809, 7.737, 10.335], [4.467, 9.686, 10.494], [8.003, 8.875, 16.319], [0.076, 7.246, 5.241], [10.016, 6.804, 12.453], [6.92, 10.474, 6.254], [5.749, 9.889, 12.951], [5.449, 0.636, 6.587], [6.545, 5.991, 6.527], [9.93, 3.944, 15.426], [3.738, 6.014, 6.25], [5.057, 3.62, 8.001], [6.809, 3.864, 9.843], [7.717, 6.801, 5.771], [5.443, 2.107, 5.908], [2.614, 6.814, 5.417], [1.752, 9.341, 5.883], [2.26, 7.083, 10.068], [5.653, 4.68, 9.065], [9.348, 0.839, 7.226], [1.266, 7.563, 7.61], [3.292, 0.365, 12.573], [9.539, 5.99, 7.215], [3.376, 6.123, 7.835], [0.528, 3.749, 16.601], [8.245, 4.065, 10.47], [9.103, 8.836, 6.356], [4.336, 9.703, 12.14], [0.225, 1.86, 9.332], [10.342, 3.314, 7.255], [7.187, 9.693, 10.95], [8.818, 1.535, 18.208], [9.23, 7.217, 6.171], [4.117, 2.909, 10.847], [9.387, 8.008, 16.323], [4.434, 4.483, 10.18], [9.234, 4.521, 9.32], [9.925, 1.401, 10.662], [4.172, 0.146, 9.212], [0.174, 6.723, 13.946], [8.388, 4.053, 15.911], [8.158, 5.317, 11.523], [1.743, 6.969, 13.665], [8.58, 6.896, 11.731], [7.96, 9.428, 8.451], [0.413, 1.422, 11.922], [3.69, 8.335, 12.748], [6.523, 4.466, 5.959], [3.907, 4.44, 5.822], [3.986, 0.092, 6.068], [8.382, 9.279, 9.982], [1.427, 7.761, 5.993], [8.323, 10.082, 7.024], [10.022, 2.737, 14.308], [-0.088, 5.242, 14.528], [5.176, 6.732, 6.06], [1.083, 5.178, 8.646], [6.45, 5.825, 8.177], [5.37, 0.556, 8.207], [6.746, 10.302, 20.292], [8.449, 0.467, 21.16], [6.728, 4.598, 22.952], [5.622, 8.633, 20.623], [3.058, 8.178, 14.927], [6.167, 6.314, 16.14], [6.728, 8.379, 24.33], [-0.267, 7.132, 22.749], [3.228, 4.604, 22.961], [4.979, 5.715, 23.235], [3.226, 8.382, 24.336], [1.467, 0.423, 21.126], [4.978, 0.471, 23.243], [-0.272, 4.603, 22.961], [8.478, 1.833, 24.723], [5.025, 0.586, 20.937], [1.477, 1.838, 24.73], [3.228, 3.134, 24.354], [4.978, 1.835, 24.721], [3.955, 9.449, 19.404], [6.226, 8.218, 16.886], [5.63, 9.616, 18.354], [1.478, 9.53, 24.767], [1.478, 4.283, 24.774], [9.988, 7.907, 14.79], [7.317, 1.252, 18.867], [8.474, 4.278, 24.772], [-0.269, 9.857, 22.951], [3.22, 1.885, 22.768], [2.347, 6.995, 16.31], [1.477, 7.088, 24.714], [7.499, 7.75, 12.606], [6.727, 1.88, 22.766], [1.935, 9.768, 14.893], [9.273, 3.048, 18.723], [6.84, 6.987, 18.544], [9.038, 6.518, 16.785], [3.25, 5.553, 20.328], [2.643, 9.178, 17.9], [3.216, 7.133, 22.75], [-0.397, 6.882, 20.632], [-0.27, 8.38, 24.335], [4.98, 9.526, 24.762], [1.478, 0.476, 23.248], [6.728, 9.853, 22.944], [2.368, 5.276, 18.52], [4.039, 3.55, 20.066], [3.226, 9.858, 22.951], [1.709, 7.355, 18.113], [-0.272, 3.133, 24.355], [2.878, 1.932, 20.601], [8.479, 7.083, 24.703], [-0.288, 10.061, 20.572], [8.478, 5.714, 23.235], [1.478, 5.72, 23.239], [6.744, 7.019, 20.552], [5.158, 5.838, 21.056], [4.981, 4.28, 24.773], [4.791, 8.729, 15.651], [0.106, 8.585, 17.232], [4.976, 7.086, 24.701], [-0.27, 1.885, 22.768], [6.728, 3.131, 24.351], [3.316, 7.432, 19.536], [0.682, 8.417, 19.959], [8.477, 9.524, 24.76], [8.392, 5.74, 21.044], [7.46, 5.388, 17.191], [8.48, 0.47, 23.244], [8.547, 8.408, 20.53], [6.726, 7.127, 22.747], [0.601, 4.139, 18.538], [-0.08, 5.989, 18.884], [9.909, 0.489, 18.882], [3.338, 0.899, 19.012], [9.54, 10.367, 10.338], [0.593, 3.597, 12.42], [4.151, 2.135, 13.605], [3.201, 6.255, 11.824], [1.2, 0.174, 16.961], [1.409, 2.995, 19.895], [1.409, 5.808, 21.129], [1.072, 9.837, 12.779], [6.612, 4.141, 18.572], [4.876, 2.845, 18.11], [7.997, 1.559, 14.686], [7.621, 3.374, 20.521], [8.954, 1.263, 16.64]]}, "run_times": ["melt and quench of 2 cells with the learned potential PET-MAD, 64 runs (160 atoms): 1,930 to 5,071 s each on 4 vCPUs (AMD EPYC, Intel Xeon).", "r²SCAN relaxation, 128 runs (160 atoms): 90 to 915 s each on 16 vCPUs (AMD EPYC, Intel Xeon).", "HSE06 single point, 4 runs (160 atoms): 415 to 471 s each on 16 vCPUs (AMD EPYC)."]}